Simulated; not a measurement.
{"formula": "CsCaYF6", "space_group": "Imma", "property": "spin–orbit splittings at the band edges", "method": {"name": "r²SCAN with spin–orbit coupling", "program": "dft", "known_error": "In our tests on 11 semiconductors with no atom heavier than tellurium, r²SCAN's split-off energies were typically 5% under the measured ones (in Carrier and Wei, arXiv:cond-mat/0403409), while its gaps are usually too narrow, and its spin splittings have had only one test against measurement (Sakano et al., arXiv:1205.3005)."}, "notes": ["The bands, and so the gap, were made self-consistent with spin–orbit coupling, with no atom moved.", "The crystal has an inversion, which with time reversal keeps every level twofold, so no band's spins are split.", "The remaining notes are on the crystal's structure and ground state.", "The gap of a halide in r²SCAN is typically 25 to 35% too narrow, by our tests."], "values": {"r²SCAN_gap_without_the_coupling_eV": 6.78, "r²SCAN_gap_with_the_coupling_eV": 6.78, "valence_top_at": "Γ", "conduction_bottom_at": "Γ", "valence_spin_splitting_meV": 0, "valence_spin_splitting_coefficient_α_eV_Å": 0, "conduction_spin_splitting_meV": 0, "conduction_spin_splitting_coefficient_α_eV_Å": 0}, "structure": {"cell": {"a": 8.067, "b": 8.26, "c": 11.786}, "sites": [["Cs", "4e", 0, 0.25, 0.5671], ["Ca", "4c", 0.25, 0.25, 0.25], ["Y", "4a", 0, 0, 0], ["F", "4e", 0, 0.25, 0.323], ["F", "4e", 0, 0.25, 0.9377], ["F", "16j", 0.1966, 0.0592, 0.1171]], "relaxed_in": "r²SCAN", "starting_structure": "a calculated one from the Alexandria database"}, "ground_state": {"method": "r²SCAN", "program": "dft", "energy_above_hull_meV_per_atom": 92, "magnetic_order": "none"}, "notes_on_the_results": {"notes": ["Without the coupling, neither edge is a threefold level that lies clear of the other bands, so no split-off energy is given."]}, "run_times": {"this_property": ["r²SCAN+SOC single point with band energies (18 atoms, 3×3×3 k-mesh, with a search for the band edges over many further k-points): 16 s on 16 vCPUs (AMD EPYC)."]}}